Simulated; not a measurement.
{"step": "Ru(acac)3* → Ru(CH3C(O)CC(CH3)O)(acac)2* + H*", "covered_by": "CH3CH(CH2)CH3*, 3 in the cell, or 1.9 a nm²", "abbreviations": {"CH3CH(CH2)CH3": "isobutyl, C4H9", "acac": "acetylacetonate, C5H7O2"}, "face": "RuAl(100)", "about": "Part of a network of reactions for the thermal atomic layer deposition of RuAl on itself. The slab was cut from the crystal at rev-vdW-DF2's lattice (a = 2.993 Å), and is 8.8 Å thick, with its lowest 57% of atoms held and Al outermost. In rev-vdW-DF2 it had the lowest surface energy of 8 endings of 5 low-index faces that aren't polar, each in its smallest cell, at chemical potentials midway between those of the film's equilibria with its two neighbouring solids. In rev-vdW-DF2's tests of this slab with Cl, CO and an adatom, a finer k-mesh than the energies' moved an energy of adsorption by up to 0.02 eV (0.9%), a wider cell (where the site was the same) by 0.02 eV (0.9%), and more held layers by 0.02 eV (1.2%), where the percentages are of those energies' mean size.", "method": "Plane-wave PAW DFT in our DFT code. rev-vdW-DF2 made the structures and vibrations, from starts that learned potentials proposed, and r²SCAN+rVV10, optB88-vdW and RPBE are single points on those structures. optB88-vdW is close kin to rev-vdW-DF2, so their agreement shows little. RPBE has no dispersion, so it binds large fragments too weakly, to the slab and to each other. A star marks what is adsorbed. Energies are electronic, with no zero-point energy unless they say so. PET-MAD ran with D3 dispersion. The slab is Al72Ru54, with its lowest 72 atoms held, in a cell of 1.61 nm² by 30 Å, with a dipole correction. Its k-mesh is 2×2 shifted for structures and 3×3 for energies, which are extrapolated from a Gaussian smearing of 0.2 eV. Each energy had a search for lower electronic states. rev-vdW-DF2's also tested for a magnet, and the other methods have spin only where it found one. In a bond or a structure the slab's atoms are marked (s) and the layer's (l), and z is from the slab's highest atom under the layer alone. Atoms count as bonded within 1.22 times the sum of their covalent radii plus 0.1 Å, and hollows of different stacking aren't told apart. Wavenumbers are with the slab held still, so by the reduced mass the stretch of a bond to one of its atoms is too low, by up to about half where that atom is much the lighter. The layer is held still too, so the stretch of a heavy atom's bond to one of its light atoms can be several times too low. The layer's copies are spectators, and whatever the equation names is added to them. Every structure has that same count, which stay whole on the slab but are arranged anew, and its energy is taken against the layer alone, as its own search arranged it, which needn't be the lowest way. What is added can squeeze the spectators into the rest of a small cell, which can cost more than on a wide face at this coverage. Only a metal atom that is added, bare or in a complex, may bond to spectators, and not if one of its ligands is their like. Any other bond to one counts as another species, and so as another step. Whether such a layer would form, or last at a process's temperature, isn't tested here. Each reactant and product is at its lowest found, in a cell of its own with the whole layer. But Ru(acac)3* was sought by landing the free molecule, so a lower form may lie behind a barrier. A path may pass through such a form, and the values still count from the given one.", "the_layer_alone_in_rev-vdW-DF2": {"copies_by_their_bonds": {"C to 1 Al": 3}}, "search": "The learned potential PET-MAD began 18 scans and 40 guesses with the bonds half made, tried tops in 112 further arrangements of the spectators, and refined the lowest. DFT tried 3 of its lowest paths, and a lower one may exist. Moves between sites, of the spectators too, are taken to be faster than the step.", "known_errors": ["Against 15 barriers of small molecules on Ru, Rh, Ir and NiAl, derived from measurements (three are those of functionals that match molecular beams, one of them RPBE), the mean absolute error was 0.41 eV (46% of the mean size) in rev-vdW-DF2, 0.50 (55%) in r²SCAN+rVV10, 0.35 (39%) in optB88-vdW and 0.16 (18%) in RPBE. On average rev-vdW-DF2 put the 7 from the gas 0.56 eV (77%) too low, the 5 splittings on the surface 0.29 eV (31%) too low and the 3 recombinations 0.28 eV (22%) too high. In rev-vdW-DF2, 29 differences between them of over 0.2 eV (0.87 on average) were 58% off, and 86% had the right sign. So rev-vdW-DF2 missed our pass mark (0.2 eV and 25%, with differences under 50% off and 85% right in sign). RPBE met it. Trends between faces are barely tested. No measured case had a halogen, a precursor or a large ligand, or was on Mo or a silicide.", "In all 26 whole reactions that were checked against tabulated enthalpies (of metal halides, carbonyls and RuO₄), all four methods put the way from the gaseous precursor to the film too far uphill, by a mean 1.6 to 1.9 eV a molecule (47% to 57% of the mean size). Their spread doesn't show this error, and how it's shared among the steps is unknown.", "That check is of clean faces. Among spectators only two values were checked, water's binding among O on Ru and CO's barrier to burning among O on Rh (with 0.44 of a layer, against the measured 0.5), and the mean absolute error was 0.18 eV (20% of the mean size) in rev-vdW-DF2, 0.33 (37%) in r²SCAN+rVV10, 0.18 (21%) in optB88-vdW and 0.27 (30%) in RPBE. These are too few for a pass.", "A lower arrangement may exist. A fragment that is no step's reactant has seldom had such a start.", "Of 161 random states and tops on covered faces, a search twice as long from another seed found one lower by over 0.1 eV for 29 (18%), by 1.12 eV at most, and only a higher one for 25. It found one for 1 of the 2 that had none.", "In 14 random cases with no spin in the narrower cells, VASP's r²SCAN+rVV10 gave the saddles' heights over their two ends within 0.008 eV of this program's on average (1.0% of their mean size), and 0.04 eV at worst."], "outcome": "The top is a saddle that was converged on DFT's forces, with a negative curvature along its mode. DFT relaxations from its two sides gave the structures before and after it. Those could stop at 0.05 eV/Å, so either may be a shelf and no true minimum.", "top_above_the_reactants_eV": {"covered": {"rev-vdW-DF2": 2.27, "r²SCAN+rVV10": 2.36, "optB88-vdW": 2.32, "RPBE": 2.44, "range": "0.17 eV, 7% of their mean size (0.09 eV without RPBE)"}, "clean": {"r²SCAN+rVV10": 2.32, "optB88-vdW": 2.04, "RPBE": 3.02}}, "top_above_the_free_molecule_eV": {"covered": {"rev-vdW-DF2": -1.4, "r²SCAN+rVV10": -1.26, "optB88-vdW": -1.89, "RPBE": 2.32, "range": "4.21 eV, 245% of their mean size (0.63 eV without RPBE)", "signs": "differ, but only by RPBE's"}, "clean": {"rev-vdW-DF2": -1.51, "r²SCAN+rVV10": -1.1, "optB88-vdW": -1.81, "RPBE": 2.16}}, "rise_of_the_top_from_the_clean_face_eV": {"rev-vdW-DF2": 0.11, "r²SCAN+rVV10": -0.15, "optB88-vdW": -0.08, "RPBE": 0.16, "range": "0.31 eV, 248% of their mean size (0.26 eV without RPBE)", "signs": "differ"}, "rates": {"about": "By transition-state theory, at kT/h over the highest in free energy of the top and the two sides, with no tunnelling, diffusion or count of equivalent paths. Where two fragments meet, a constant is per site, and is to be multiplied by both coverages. The adsorbate's atoms vibrate harmonically on a rigid slab, with imaginary modes and those under 50 cm⁻¹ raised to that, which understates the entropy of what is loosely bound. They leave out the layer's own vibrations and the entropy of its arrangements. The products apart have no energy here, so no rise to them is counted.", "°C": [200, 300, 400], "forward": {"rev-vdW-DF2_zero_point_change_to_the_top_eV": -0.21, "rev-vdW-DF2_prefactor_over_the_top_at_300_°C_per_s": "9.5e+12", "log10_rate_constant_per_s": {"rev-vdW-DF2": [-9.0, -5.1, -2.3], "r²SCAN+rVV10": [-10.0, -5.9, -3.1], "optB88-vdW": [-9.6, -5.6, -2.7], "RPBE": [-10.8, -6.6, -3.6], "range": [1.8, 1.5, 1.3], "range_without_RPBE": [1.0, 0.8, 0.8]}}, "from_the_gas": {"about": "Of an ideal gas that is trapped at every collision, and then either leaves or takes this step, on 15 sites a nm². It assumes a free way to where the path begins, which may be a ready hole in the layer, so the real chance may be orders of magnitude lower.", "collisions_per_site_and_s_at_10_Pa": [4000.0, 3700.0, 3400.0], "log10_chance_per_collision_if_the_way_in_is_free": {"rev-vdW-DF2": [0.0, 0.0, 0.0], "r²SCAN+rVV10": [0.0, 0.0, 0.0], "optB88-vdW": [0.0, 0.0, 0.0], "RPBE": [-32.6, -28.6, -25.7], "range": [32.6, 28.6, 25.7], "range_without_RPBE": [0.0, 0.0, 0.0]}}}, "in_rev-vdW-DF2": {"apart": {"Ru(acac)3*": "C to 1 Al; O to 1 Al (×3)"}, "along_the_path": {"before": {"eV_against_the_top_on_the_structures_mesh": -2.25, "parting_C22–H23_Å": 1.09, "bonded": "C to 1 Al; O to 1 Al (×3)"}, "top": {"eV_against_the_top_on_the_structures_mesh": 0.0, "parting_C22–H23_Å": 1.69, "bonded": "C to 1 Al (×3); O to 1 Al (×3); H to 1 Al"}, "after": {"eV_against_the_top_on_the_structures_mesh": -0.77, "parting_C22–H23_Å": 2.72, "bonded": "C to 1 Al (×3); O to 1 Al (×3); H to 1 Ru"}}, "at_the_top": {"bonds_to_the_slab_Å": {"C20–Al(s)": [2.06], "O21–Al(s)": [1.84], "C22–Al(s)": [2.38], "H23–Al(s)": [1.91], "C24–Al(s)": [2.29], "O29–Al(s)": [1.84], "O43–Al(s)": [1.9]}, "own_bonds_Å": {"C2–C6": 1.51, "Ru1–O7": 1.99, "C6–O7": 1.28, "C6–C8": 1.4, "C8–C10": 1.4, "C10–C11": 1.51, "Ru1–O15": 1.98, "C10–O15": 1.29, "C16–C20": 1.52, "Ru1–O21": 2.06, "C20–O21": 1.48, "C20–C22": 1.44, "C22–C24": 1.38, "C24–C25": 1.51, "Ru1–O29": 2.19, "C24–O29": 1.44, "C30–C34": 1.5, "Ru1–O35": 2.01, "C34–O35": 1.27, "C34–C36": 1.42, "C36–C38": 1.38, "C38–C39": 1.5, "C38–O43": 1.34}, "bader_charge_e": -3.04, "bader_charges_e": {"Ru1": 1.32, "C2": 0.02, "C6": 0.72, "O7": -1.07, "C8": -0.06, "C10": 0.71, "C11": 0.02, "O15": -1.04, "C16": 0.04, "C20": -0.1, "O21": -1.23, "C22": -0.25, "C24": 0.12, "C25": 0.03, "O29": -1.24, "C30": 0.01, "C34": 0.77, "O35": -1.08, "C36": -0.02, "C38": 0.63, "C39": 0.0, "O43": -1.32}, "work_function_eV": {"the_layer_alone": 3.75, "with_it": 3.57}, "wavenumbers_cm-1": "1294i 41 53 58 65 71 76 87 91 104 117 119 127 147 151 159 179 180 186 194 202 205 208 220 230 241 245 249 254 265 283 297 305 318 334 370 378 402 428 432 461 466 468 506 526 527 553 574 600 609 629 637 658 681 701 713 759 760 765 869 902 924 927 935 941 974 983 985 992 999 1005 1009 1010 1011 1014 1018 1027 1060 1140 1168 1174 1184 1235 1259 1325 1335 1335 1341 1344 1348 1351 1395 1395 1398 1402 1406 1408 1414 1418 1421 1425 1426 1434 1448 1457 1480 1501 1506 1552 2875 2881 2917 2929 2935 2937 2944 2950 2974 2989 2999 3001 3006 3014 3027 3038 3039 3041 3090 3099", "to_the_nearest_spectators_Å": ["H28–H(l) 1.97", "H19–H(l) 2.19", "H31–H(l) 2.38"], "structure_Å": "Ru1 0.00 0.00 2.72; C2 -1.92 2.78 5.33; H3 -1.08 3.43 5.61; H4 -2.49 3.30 4.55; H5 -2.57 2.64 6.21; C6 -1.40 1.47 4.80; O7 -0.80 1.56 3.67; C8 -1.54 0.29 5.55; H9 -2.02 0.38 6.52; C10 -1.16 -1.01 5.16; C11 -1.40 -2.17 6.08; H12 -0.52 -2.83 6.08; H13 -2.26 -2.76 5.73; H14 -1.60 -1.84 7.11; O15 -0.65 -1.35 4.02; C16 -3.65 -1.20 2.62; H17 -3.28 -1.02 3.65; H18 -4.30 -2.09 2.65; H19 -4.27 -0.34 2.34; C20 -2.51 -1.40 1.63; O21 -1.70 -0.17 1.57; C22 -1.82 -2.66 1.77; H23 -2.76 -3.59 0.71; C24 -0.46 -2.89 1.80; C25 0.15 -4.08 2.51; H26 0.42 -3.75 3.53; H27 1.08 -4.43 2.02; H28 -0.56 -4.91 2.59; O29 0.50 -1.83 1.64; C30 3.38 0.71 5.31; H31 4.35 0.54 4.80; H32 3.13 -0.21 5.87; H33 3.51 1.55 6.01; C34 2.32 1.00 4.30; O35 1.64 0.00 3.89; C36 2.07 2.35 3.90; H37 2.47 3.11 4.57; C38 1.37 2.80 2.81; C39 1.01 4.25 2.74; H40 -0.09 4.34 2.64; H41 1.34 4.79 3.63; H42 1.43 4.74 1.84; O43 0.98 2.02 1.80; Al(s) -3.31 -1.65 -0.26; Al(s) -1.28 0.34 -0.15; Al(s) -1.10 -3.75 -0.22; Al(s) 0.93 -1.70 -0.15; Al(s) 0.92 2.42 -0.06; H(l) -2.27 -5.85 2.32; H(l) -5.03 1.70 2.04; H(l) 4.93 -1.76 4.83"}}, "doubts": ["The barrier to getting through the layer from the gas has no estimate here, and may be what limits this step."], "run_times": ["a search for a fragment's layers with the learned potential PET-MAD (269 atoms): 10,760 s on 16 vCPUs (AMD EPYC).", "anneals by molecular dynamics, and relaxations with a learned potential, and not DFT (165 atoms): 103 s on one shared H100.", "relaxations with a learned potential, and not DFT (165 atoms): 2 s on one shared H100.", "rev-vdW-DF2 relaxation of a slab in our DFT code, 4 runs (165 atoms): 365 to 1,271 s each on 16 vCPUs (AMD EPYC, Intel Xeon).", "rev-vdW-DF2 single point on a slab in our DFT code, with a search for lower electronic states, 3 runs (165 atoms): 59 to 445 s each on 16 vCPUs (AMD EPYC, Intel Xeon).", "a search for a fragment's poses with the learned potential PET-MAD (169 atoms): 2,971 s on 16 vCPUs (AMD EPYC).", "a search for a step's saddles with the learned potential PET-MAD, 2 runs (169 to 208 atoms): 2,125 to 4,528 s each on 16 vCPUs (AMD EPYC).", "a search for a fragment's poses among spectators with the learned potential PET-MAD (208 atoms): 1,293 s on 16 vCPUs (AMD EPYC).", "rev-vdW-DF2 search for a saddle and its ends in our DFT code, with the learned potential PET-MAD choosing the steps (208 atoms): 2,474 s on 16 vCPUs (AMD EPYC).", "r²SCAN+rVV10 single point on a slab in our DFT code, with a search for lower electronic states (165 atoms): 308 s on 16 vCPUs (AMD EPYC).", "optB88-vdW single point on a slab in our DFT code, with a search for lower electronic states (165 atoms): 137 s on 16 vCPUs (AMD EPYC).", "RPBE single point on a slab in our DFT code, with a search for lower electronic states (165 atoms): 91 s on 16 vCPUs (AMD EPYC).", "rev-vdW-DF2 single point on a slab in our DFT code, with a search for lower electronic states (208 atoms): 918 s on 32 vCPUs (Intel Xeon).", "r²SCAN+rVV10 single point on a slab in our DFT code, with a search for lower electronic states (208 atoms): 412 s on 32 vCPUs (AMD EPYC).", "optB88-vdW single point on a slab in our DFT code, with a search for lower electronic states (208 atoms): 182 s on 32 vCPUs (Intel Xeon).", "RPBE single point on a slab in our DFT code, with a search for lower electronic states (208 atoms): 158 s on 32 vCPUs (Intel Xeon).", "rev-vdW-DF2 force constants of an adsorbate by finite differences in our DFT code, 8 runs (208 atoms): 974 to 3,214 s each on 16 vCPUs (AMD EPYC, Intel Xeon)."]}